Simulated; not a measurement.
{"formula": "Sc4ZrCu", "space_group": "P4/mmm", "property": "optical response and colour of a metal", "method": {"name": "r²SCAN", "program": "dft", "known_error": "In our tests on 21 metals, its reflectance near 633 nm missed the measured one by 4 percentage points in the median, but by 19 to 28 in copper, TiN and AuAl₂, and in an earlier test by 38 in VN."}, "notes": ["The spectrum is that of independent particles, without local fields or spin–orbit coupling. The free electrons' damping isn't calculated, but taken as 0.1 eV. The transitions between bands are smeared by 0.1 eV, and their lifetimes, which would smooth peaks and dips, are left out.", "A reflectance is a flat surface's at normal incidence, and the colour is that of its mirror reflection in daylight. They and ε are means over polarisations. The film is free-standing and has that mean ε, and the sunlight is AM1.5G. The sphere is far smaller than the wavelength, and a value for a range is a mean over photon energy. The dip is the lowest clear local minimum from 390 to 750 nm, and its place is only rough.", "The lowest plasmon is taken as the first energy at which ε₁ rises through zero with an ε₂ under 2, or under 5 if that zero is sharp. The strongest peak of energy loss can lie far higher. Over 8 eV ε₁ often grazes zero, so the plasmon can be many eV wide, and another zero could have counted. Its energy hasn't been tested against measurement."], "values": {"unscreened_plasma_energy_of_free_electrons_eV": 2.95, "least_unscreened_plasma_energy_over_polarisations_eV": 2.06, "polarisation_of_plasmon_and_onset": "across c", "lowest_plasmon_eV": 13.61, "interband_onset_eV": null, "reflectance_percent": {"450 nm": 45, "550 nm": 48, "633 nm": 57, "650 nm": 57}, "permittivity_at_633_nm": {"ε1": -5.3, "ε2": 12}, "dip_in_reflectance": {"wavelength_nm": 400, "reflectance_percent": 40}, "interband_ε2": {"0.5 eV": 77, "0.75 eV": 55, "1 eV": 43, "1.25 eV": 27, "1.5 eV": 18, "2 eV": 12, "3 eV": 9.2, "5 eV": 5.8}, "plasmonic_quality_−ε1/ε2_at_633_nm": 0.42, "colour_CIELAB": {"L*": 75, "a*": 6, "b*": 5, "C*": 8}, "sunlight_absorbed_by_an_opaque_piece_percent": 40, "daylight_through_a_10_nm_film_percent": 39, "width_of_hyperbolic_range_eV": 0.0, "absorption_of_a_small_sphere_in_water_um2_per_um3": {"400 to 700 nm": 24, "700 to 1350 nm": 5.9}, "mean_interband_ε2_from_800_to_2500_nm": 41}, "structure": {"cell": {"a": 3.205, "c": 12.928}, "sites": [["Sc", "2g", 0, 0, 0.3751], ["Sc", "2h", 0.5, 0.5, 0.1752], ["Zr", "1a", 0, 0, 0], ["Cu", "1d", 0.5, 0.5, 0.5]], "relaxed_in": "r²SCAN", "starting_structure": "a calculated one from the Alexandria database"}, "ground_state": {"method": "r²SCAN", "program": "dft", "energy_above_hull_meV_per_atom": 64, "magnetic_order": "none"}, "notes_on_the_results": {"notes": ["The free electrons' plasma energy is 2.95 eV (3.3 across c and 2.1 along c). The plasmon is given for light polarised across c, where the crystal conducts best. That polarisation's ε₁ first rises through zero at 2.52 eV, but with an ε₂ of 9.9 that is too damped to count as a plasmon. The lowest zero that is sharp, or has little loss, is the plasmon at 13.61 eV.", "Up to 8 eV, the mean ε₂ of the transitions between bands has a local peak of 5.3 at 6.8 eV. For light polarised across c, the ε₂ of the transitions between bands is already over 1 at 0.3 eV, the lowest energy that is looked at, so no onset is given. A clear window, in which it stays under 1 just above the plasmon, is looked for only where the plasmon lies under 5 eV.", "At 633 nm, depending on the polarisation, it reflects 56% across c and 59% along c, a contrast of 4 points by the unrounded values.", "The absorption of a small sphere of it in water has no strong, clear peak between 0.5 and 5 eV, but rises to 87 μm² per μm³ by 5 eV. The sphere's plasmon needs ε₁ near −3.5 and a small ε₂.", "From 3.26 eV to 4.08 eV, ε₁ is negative for one polarisation and positive for another, and that is the widest of several such stretches. But to count as hyperbolic it has to be larger in size than ε₂ in both, and no such range is 0.05 eV wide. Within that stretch it comes nearest at 3.88 eV, where ε is −2.3 + 9.2i across c and 1.2 + 7.9i along c."]}, "run_times": {"this_property": ["r²SCAN single point with independent-particle optics (6 atoms, 484 k-points, 242-point k-mesh for the optics, 102 bands, k·p interpolation between the k-points): 81 s on 4 vCPUs (Intel Xeon)."]}}